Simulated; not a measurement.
{"formula": "Sc6PdSb2", "space_group": "P-62m", "property": "magnetic ground state among collinear orders", "method": {"name": "r²SCAN", "program": "dft", "known_error": "On metals with no moment on V to Ni or in an f shell in our tests, it told rightly whether a magnet has a net moment or is an antiferromagnet in 4 of 7, gave moments to 7 of 18 that have no magnetic order, and made weak magnets' moments several times too large. Its competing phases and elements may have used any of our builds. Put on one zero, their energies agreed within 0.13 meV per atom in nine of ten, but about one magnetic run in fifty ended in another state."}, "notes": ["The moments are spins alone, and a site's is that within a sphere whose radius is about 0.4 of its atom's shortest bond.", "A label such as Sc1 counts that element's sites, in the structure's order.", "The values with spin–orbit coupling rest on a further run, with no atom moved and the spins started along c. All the others leave it out.", "The polarisation is averaged over about 0.1 eV.", "r²SCAN can give a metal moments that are too large, or that the real one lacks, and can choose the wrong order."], "caution": "Some of these results are doubtful; see the notes after them.", "values": {"magnetic_order": "ferromagnetic", "kind_of_order_is_decided_in_this_method": true, "net_moment_μB_per_formula_unit": 4.5, "magnetisation_T": 0.26, "site_moments_μB": {"Sc1": 0.47, "Sc2": 0.34, "Pd": 0.12, "Sb": -0.03}, "spin_polarisation_at_fermi_level_percent": 30, "with_spin_orbit": {"sizes_of_spin_moments_μB": {"Sc": {"from": 0.35, "to": 0.48}}, "net_spin_moment_μB_per_formula_unit": 4.54}, "without_it_on_the_same_k_points": {"sizes_of_spin_moments_μB": {"Sc": {"from": 0.35, "to": 0.47}}, "net_spin_moment_μB_per_formula_unit": 4.54}, "list_of_orders": [{"order": "parallel spins", "energy_meV_per_magnetic_atom": 0}, {"order": "spins opposed in none of the Sc2–Sc2 pairs at 3.91 Å and 2/3 at 5.18 Å (0.3 μB on only 2/3 of the Sc)", "energy_meV_per_magnetic_atom": 15.2}, {"order": "spins opposed in all of the Sc2–Sc2 pairs at 3.91 Å and none at 5.18 Å (0.2 μB on only half of the Sc)", "energy_meV_per_magnetic_atom": 28}, {"order": "parallel spins (0.3 μB on only 1/6 of the Sc)", "energy_meV_per_magnetic_atom": 30}]}, "structure": {"cell": {"a": 7.748, "c": 3.915}, "sites": [["Sc", "3f", 0.4023, 0, 0], ["Sc", "3g", 0.7564, 0, 0.5], ["Pd", "1a", 0, 0, 0], ["Sb", "2d", "1/3", "2/3", 0.5]], "relaxed_in": "r²SCAN", "starting_structure": "a calculated one from the Alexandria database"}, "ground_state": {"method": "r²SCAN", "program": "dft", "energy_above_hull_meV_per_atom": 28}, "notes_on_the_results": {"notes": ["By their coarse meshes of k-points, the list's energies can be several meV off.", "This is the lowest state found from ten collinear starts. The list's distances and energies, per Sc, are from rougher runs with fewer k-points, on the structure relaxed from parallel spins. With the two compared states relaxed and with the full k-points, the best other state lies 13.7 meV per Sc higher. The list leaves out the state without moments, which lies at +38."]}}